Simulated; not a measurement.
{"formula": "PdCu2Au", "space_group": "Fm-3m", "property": "orbital make-up of the electronic states", "method": {"name": "r²SCAN, with Löwdin's projections of the states", "program": "our DFT code", "known_error": "In our tests on 61 crystals, our DFT code and VASP agreed within 0.05 eV on a centre and 1 point on a share nine times in ten, but another choice of orbitals often changes a share by 10 to 60% of itself, and typically moves a centre by 0.1 eV, or by 0.3 for an early metal's d and 0.7 for a metal's p."}, "notes": ["Our DFT code projects the states on free atoms' orbitals, made orthogonal by Löwdin's method, and our own script averages over energy, so counts and shares are approximate.", "A shell's centre is the mean energy of the middle 80% of its filled states, over all its element's atoms, and its marks are the means around their 10% and 90% points. Its count includes its share of the bonds, so a formally empty shell has one too.", "Energies are from the Fermi level, and states are counted down to −12 eV. A shell may have gaps between its marks, so its centre is a mean and needn't be a level. Weight in a distant band can pull a mark far out, and the centre too.", "Densities of states are of both spins, and are converged to about 5%, except beside narrow peaks and in dips. Those at the Fermi level are averaged over about 0.1 eV, so beside a steep edge they take in its tail.", "These states are calculated without spin–orbit coupling, which would split Au 5d."], "caution": "Some of these results are doubtful; see the notes after them.", "structure": {"cell": {"a": 6.044}, "sites": [["Pd", "4a", 0, 0, 0], ["Cu", "8c", 0.25, 0.25, 0.25], ["Au", "4b", 0.5, 0.5, 0.5]], "relaxed_in": "r²SCAN", "starting_structure": "a calculated one from the Materials Project"}, "values": {"filled_shells": {"Pd 4d": {"electrons_per_atom": 9.5, "centre_eV": -2.76, "lower_mark_eV": -5.1, "upper_mark_eV": -1.2}, "Cu 3d": {"electrons_per_atom": 9.8, "centre_eV": -2.37, "lower_mark_eV": -4.3, "upper_mark_eV": -1.3}, "Au 5d": {"electrons_per_atom": 9.7, "centre_eV": -4.87, "lower_mark_eV": -6.0, "upper_mark_eV": -2.0}}, "states_at_the_fermi_level_per_eV_per_atom": 0.28, "mean_states_per_eV_per_atom_in_ranges_from_the_fermi_level": {"−1.5 to 0 eV": 1.06, "−0.3 to 0 eV": 0.27, "0 to 0.3 eV": 0.29, "0 to 1.5 eV": 0.28}, "shares_at_the_fermi_level_percent": {"Pd 4d": 23, "Cu 3d": 17, "Au 5d": 7, "the rest": 53}, "states_at_the_fermi_level_per_eV_per_atom_of_its_element": {"Pd 4d": 0.27, "Cu 3d": 0.094, "Au 5d": 0.076}}, "ground_state": {"method": "r²SCAN", "program": "our DFT code", "energy_above_hull_meV_per_atom": 14, "magnetic_order": "none"}, "notes_on_the_results": {"notes": ["Within 1.5 eV of the Fermi level the density of states, per eV and atom and averaged over about 0.1 eV, is highest (3.33) at −1.35 eV. It stays above half of that from −2.43 to −1.07 eV, which reaches beyond those 1.5 eV. Within 1.5 eV of the Fermi level it is lowest (0.23) at −0.30 eV.", "The rest of the states lies in shells that aren't named, such as most elements' outer s, or in no orbital, as between the atoms. At the Fermi level it is so large that the named shells are a poor description. Most metals' empty p shells aren't projected on, so their neighbours' counts and shares take in part of that weight.", "The remaining notes are on the crystal's structure and ground state.", "The crystal lies 14 meV per atom above another structure of this formula, one from OQMD in space group I4/mmm."]}, "run_times": {"this_property": ["Our DFT code, r²SCAN single point with density of states (4 atoms, 10×10×10 k-mesh, 19×19×19 k-mesh for the density of states): 16 s on 4 vCPUs (Intel Xeon)."]}}